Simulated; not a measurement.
{"formula": "RbRa4F10", "space_group": "I4/mmm", "property": "relaxed structure and formation energy", "method": {"name": "r²SCAN", "program": "dft", "known_error": "On oxides and halides in our tests, it missed measured formation enthalpies by 0.07 eV per atom and volumes by 1% on average."}, "notes": ["A learned potential took the relaxation's first steps, and DFT finished it. No distortion of lower symmetry was looked for, except any that an order of spins or orbitals brings, so the crystal may be unstable against one.", "The values with spin–orbit coupling rest on a further run, with no atom moved and the spins started along c. All the others leave it out.", "The hull is built from a list of measured and predicted phases of these elements, in the same method. Most of those were relaxed by a learned potential and then loosely by DFT, which in a few left the potential's cell as it was.", "The states at the Fermi level are averaged over about 0.1 eV.", "A label such as Ra1 counts that element's sites, in the structure's order.", "The formation energy is relative to bcc Rb, bcc Ra and F₂ molecules.", "Our list of phases has no other structure of this formula, so none was compared.", "Nearly all the compounds of Ra from which the hull is built are copies of like elements' compounds, so a missing competing phase is likelier than usual.", "Radium has no stable isotope, so this crystal is radioactive.", "r²SCAN can give a metal moments that are too large, or that the real one lacks, and can choose the wrong order."], "caution": "Some of these results are doubtful; see the notes after them.", "values": {"formation_energy_eV_per_atom": -3.607, "energy_above_hull_meV_per_atom": 58, "cohesive_energy_eV_per_atom": 4.63, "band_gap_eV": 0.0, "states_at_fermi_level_per_eV_per_atom": 0.96, "unenhanced_sommerfeld_coefficient_mJ_per_K2_per_mol_of_atoms": 2.27, "density_g_per_cm3": 5.96, "volume_Å3_per_atom": 21.92, "magnetic_order": "ferromagnetic", "kind_of_order_is_decided_in_this_method": false, "net_moment_μB_per_formula_unit": 1.0, "formation_energy_with_spin_orbit_eV_per_atom": -3.616, "band_gap_with_spin_orbit_eV": 0.0, "states_at_fermi_level_with_spin_orbit_per_eV_per_atom": 0.65, "dimensions_of_bonding": 3, "is_polar": false, "nearest_neighbours_Å": {"Ra–F": 2.67, "Rb–F": 2.88}, "neighbours": {"Rb": "8 F at 2.88 Å [RbF₈ cube]", "Ra1": "8 F (4 at 2.76 and 4 at 2.77 Å) [RaF₈ cube]", "Ra2": "8 F (4 at 2.67 and 4 at 2.80 Å) [RaF₈ cube]", "F1": "4 Ra at 2.77 Å", "F2": "2 Ra at 2.67 Å and 2 Rb at 2.88 Å", "F3": "4 Ra (2 at 2.76 and 2 at 2.80 Å)"}, "lowest_mixture_of_other_formulas": [{"formula": "RaF2", "space_group": "Fm-3m", "share_of_atoms": 0.8, "formation_energy_eV_per_atom": -4.072}, {"formula": "RbF2", "space_group": "I4/mmm", "share_of_atoms": 0.2, "formation_energy_eV_per_atom": -2.038, "structure_is_from": "Alexandria"}], "energy_above_that_mixture_meV_per_atom": 58}, "structure": {"cell": {"a": 4.528, "c": 32.074}, "sites": [["Rb", "2a", 0, 0, 0], ["Ra", "4e", 0, 0, 0.2002], ["Ra", "4e", 0, 0, 0.4006], ["F", "4d", 0, 0.5, 0.25], ["F", "8g", 0, 0.5, 0.0553], ["F", "8g", 0, 0.5, 0.1508]], "relaxed_in": "r²SCAN", "before_relaxation": {"source": "a guess, made by putting other elements into another crystal's structure, with its cell estimated from like compounds, by learned potentials and a fit to DFT's volumes", "space_group": "I4/mmm", "cell": {"a": 4.536, "c": 32.447}, "sites": [["Rb", "2a", 0, 0, 0], ["Ra", "4e", 0, 0, 0.1985], ["Ra", "4e", 0, 0, 0.4043], ["F", "4d", 0, 0.5, 0.25], ["F", "8g", 0, 0.5, 0.0567], ["F", "8g", 0, 0.5, 0.1538]]}}, "notes_on_the_results": {"notes": ["Through its 8 F, Ra1 shares edges with 12 Ra. Through its 8 F, Ra2 shares edges with 8 Ra. That count leaves out Rb.", "The relaxed crystal is itself among the listed phases, one built by analogy with a form of RbBa₄F₁₀.", "The magnetic order is undecided, since the lowest states are too close to rank with confidence.", "Its Fermi level lies less than 0.1 eV below a gap of about 6.6 eV, with 1 hole between them for every 15 atoms. The crystal's carriers and moments are those of holes in its anions' p bands. A functional without exact exchange spreads such holes too far, and so can a hybrid on the same symmetric structure. A real crystal would probably trap them, on single anions or in bonds between two, and not be a magnetic metal.", "Spin–orbit coupling's change in the states at the Fermi level is so large that it may come from a sharp peak in the density of states, and is then unreliable."]}, "run_times": {"relaxation_and_ground_state": ["The learned potential PET-MAD, first guess at the structure, which DFT may not use (15 atoms): 14 s on 4 vCPUs (AMD EPYC).", "r²SCAN single point, 9 runs (15 atoms): from 49 s (81 k-points, light settings) to 6.4 min (81 k-points, spin-polarised, light settings) on 4 vCPUs, summing to 22 min.", "r²SCAN single point, 10 runs (spin-polarised): from 24 s to 2.4 min (both of those: 30 atoms, 50 k-points, light settings) on 16 vCPUs, summing to 12 min.", "r²SCAN relaxation (15 atoms, 128 k-points, spin-polarised, 6 steps): 3.0 min on 16 vCPUs (Intel Xeon).", "r²SCAN single point with band energies, 2 runs (15 atoms, 256 k-points, spin-polarised): 1.9 min (bands at 91 k-points) and 2.0 min (bands at 20 k-points) on 16 vCPUs (Intel Xeon).", "r²SCAN single point with density of states (15 atoms, 81 k-points, 648-point k-mesh for the density of states, spin-polarised): 58 s on 16 vCPUs (Intel Xeon).", "r²SCAN+SOC single point with density of states (15 atoms, 81 k-points, 648-point k-mesh for the density of states): 4.5 min on 16 vCPUs (Intel Xeon).", "Together these used 8.0 vCPU-hours."]}}